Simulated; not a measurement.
{"formula": "CsFeInCl6", "space_group": "C2", "property": "band gap", "method": {"name": "HSE06, without phonons or spin–orbit coupling", "program": "dft", "known_error": "In our tests on 44 magnetic insulators of 3d metals, HSE06 missed the measured gap, mostly an edge of absorption, by 0.7 eV on average, and was usually too wide."}, "notes": ["The least direct gap is taken within one spin.", "HSE06's band edges were sought on its k-mesh, at points where the ground state's bands lie at or near their edges, and where its own levels pointed to a narrower gap. So a place that symmetry doesn't fix is usually taken from those bands, and is only rough.", "Excitations within a partly filled d shell can absorb light far below this gap.", "HSE06 with spin–orbit coupling isn't set up here for magnets.", "Spin–orbit coupling, which is left out, may change this gap.", "Coordinates of k are in the reciprocal axes of the conventional cell.", "The remaining notes are on the crystal's structure and ground state.", "The crystal's structure is within 0.1 Å of space group P312.", "r²SCAN+U+rVV10 can choose the wrong magnetic order, or give one to a crystal that really has none.", "With a U, an order of the d orbitals can distort a crystal far more than it really does."], "caution": "The crystal's structure or ground state is in some doubt; see the notes after the results.", "structure": {"cell": {"a": 6.496, "b": 11.216, "c": 7.772, "beta": 90.31}, "sites": [["Cs", "2a", 0, 0, 0], ["Fe", "2b", 0, 0.6681, 0.5], ["In", "2b", 0, 0.3323, 0.5], ["Cl", "4c", 0.1322, 0.5027, 0.6834], ["Cl", "4c", 0.1803, 0.8156, 0.6832], ["Cl", "4c", 0.1881, 0.1847, 0.6872]], "relaxed_in": "r²SCAN+U+rVV10 (U = 2.5 eV on Fe)", "starting_structure": "a calculated one from the Alexandria database"}, "values": {"band_gap_eV": 3.54, "gap_type": "indirect, but nearly direct", "valence_top_at": "zone-boundary point k = (0.5, 0.5, −0.5)", "conduction_bottom_at": "Γ", "least_direct_gap_eV": 3.55, "least_direct_gap_at": "near k = (0.5, 0, −0.23)", "band_gap_with_spin_orbit_eV": null, "sizes_of_the_largest_moments_within_atomic_spheres_μB": {"Fe": 3.62}}, "ground_state": {"method": "r²SCAN+U+rVV10", "program": "dft", "energy_above_hull_meV_per_atom": 31, "band_gap_eV": 3.02, "magnetic_order": "ferromagnetic", "kind_of_order_is_decided_in_this_method": false}, "notes_on_the_results": {"notes": ["Both edges belong to the minority spin.", "The remaining notes are on the crystal's structure and ground state.", "The crystal's relaxation began in space group P312 with 9 atoms in the primitive cell, and didn't keep that symmetry.", "The magnetic order is undecided, since the lowest states are too close to rank with confidence.", "The gap depends on the order: in r²SCAN+U+rVV10 and on the same k-points, another state, with opposed spins and no net moment, has a gap that is 0.07 eV wider."]}, "run_times": {"this_property": ["HSE06 single point with band energies (9 atoms, 3×3×3 k-mesh, bands at 8 k-points, spin-polarised): 78 s on 16 vCPUs (Intel Xeon)."]}}